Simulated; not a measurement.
{"material": "amorphous SiO₂/largely crystalline HfO₂ with an oxide layer of 75% Dy and 25% Ce", "family": "dipole layers between amorphous silica and largely crystalline hafnia", "design": {"dopant": "Ce", "codopant": "Dy", "share": 75}, "added_cations_1e14_per_cm2": {"Ce": 1.81, "Dy": 5.44}, "method": "Learned potentials made this structure. NEP89 quenched the two films, and PET-MAD relaxed them, and then, with every mass set to 25 u, melted the middle of the stack at 5000 K, held it at 3200 K for 4.5 ps, cooled it to 1400 K in 9 ps and then to 100 K, and relaxed it. r²SCAN in our DFT code at 500 eV (PAW, Γ point, dipole correction) then relaxed it for up to 12 steps, towards 0.12 eV/Å. Atoms tagged 0 stayed where the potentials put them, and those tagged 2 moved as one body. The undoped stacks' and crystalline oxides' values were calculated beforehand in our DFT code, with the same PAW files. A threshold shift is the vacuum step of a blank, which is the same stack with a layer of HfO₂, less this stack's. The learned potential is poor for open 4f shells, so it melted Y in place of Dy, and only the DFT relaxation tells the two apart. There Dy is trivalent, with its 4f electrons held in the core, so their levels are left out of the gap.", "check_against_measurements": "This method missed its check: for six elements, differences between mean shifts were 0.32 V off, where 0.25 was allowed and predicting no change gives 0.44. That supports a large change's direction, and not its size. The other quantities are unchecked. No measured shift was compared for Ce. Measured with Dy alone, in other stacks: about −0.25 V from a 1 nm cap, of which an unknown share reached the interface (Van Elshocht et al., Journal of Vacuum Science and Technology B 27, 209, 2009).", "limits": "There is no silicon channel, gate metal or fixed charge, and the layer was put at the interface by hand. The potentials have no explicit long-range electrostatics. PET-MAD's energies favour large dipoles more than r²SCAN's do, so it probably exaggerates differences between layers. The slab's free faces can set its gap. The melt's height is fixed by an assumed volume for each oxide, which the added thickness mostly repeats.", "note": "This is one small glass. Its step scatters from glass to glass by 0.6 to 1.2 V, depending on the layer, so only the mean of many is a prediction. A state's shares are as our DFT code divides it among the atoms, and another division would give other shares.", "caution": "Some of these results are doubtful; see the notes after them.", "zero_of_the_shifts": "The blank only adds HfO₂ to HfO₂, which should shift nothing, yet its vacuum step lies 0.26 ± 0.05 V from that of the stack with no layer, for an unknown cause. So the zero of these shifts is unsure by about that much, and those from the blank were mostly more negative than the measured ones.", "threshold_shift_of_all_cells_V": {"mean": -0.515, "standard_error": 0.065, "cells": 123, "mean_from_the_stack_with_no_layer": -0.246}, "r2SCAN": {"vacuum_step_hafnia_less_silica_eV": -0.227, "slab_gap_eV": 0.97, "highest_filled_state_shares": {"O": 0.94, "Si": 0.0, "Hf": 0.04, "Dy": 0.0, "Ce": 0.01}, "lowest_empty_state_shares": {"O": 0.03, "Si": 0.0, "Hf": 0.0, "Dy": 0.0, "Ce": 0.97}, "threshold_shift_V": -1.45, "largest_force_left_eV_per_angstrom": 0.696, "dopants": {"Ce": {"effective_coordination_number": 4.59, "oxygen_bond_angstrom": 2.2, "share_of_its_oxygens_on_Si": 0.4, "share_of_its_oxygens_on_Hf": 0.5}, "Dy": {"effective_coordination_number": 4.79, "oxygen_bond_angstrom": 2.244, "share_of_its_oxygens_on_Si": 0.32, "share_of_its_oxygens_on_Hf": 0.64}}, "Si_O_Si_bridges": 43, "oxygens_on_one_Si": 10, "O_O_bonds": 0}, "structure_from_the_learned_potentials": {"cell_angstrom": [10.5, 10.5, 29.0], "elements": "O O O O Si O O Si Si Si O O Si O O O O Si Si O O O O O Si Si O Si O O O O O Si Si Si O Si Si Si Si O O O O O O Si O O O O O O O O O O Si Si Si O O Si O O Si O O O Si O O O Hf O O Hf O O O Hf O O Hf O Hf Hf O O O O Hf Hf Hf O O O Hf Hf O O O O O O O Hf Hf Hf Hf O O Hf Hf O O O O Hf O O Hf Hf O Hf O Hf O O O Hf O O O O O O Hf O O O O O Dy O Ce Dy Dy O O O O Dy Ce Dy O O O O Dy O O O O", "tags": "010010111110011101101110100110101000000001110010011010100001000001101110212112121222212221121112211222222211111112221111121121121212121222221211111111111111111111111", "positions_angstrom": [[6.782, 2.084, 7.266], [0.812, 9.192, 11.946], [2.41, 1.189, 8.064], [6.141, 0.869, 5.027], [1.012, 5.893, 12.194], [6.708, 7.78, 6.295], [5.517, 10.058, 11.971], [0.074, 1.988, 10.609], [10.346, 4.917, 9.542], [9.908, 8.338, 11.96], [2.866, 3.391, 12.166], [4.824, 8.987, 5.148], [7.979, 6.825, 6.713], [5.088, 2.186, 11.727], [4.611, 6.196, 9.635], [0.973, 5.456, 10.6], [10.348, 5.186, 7.948], [2.468, 0.422, 9.46], [8.381, 7.096, 9.646], [9.706, 1.882, 7.669], [1.49, 1.264, 10.386], [6.913, 6.911, 10.333], [8.957, 5.615, 9.951], [5.014, 4.557, 7.464], [5.234, 0.757, 10.98], [10.426, 5.354, 6.333], [1.465, 5.712, 5.881], [1.475, 3.063, 12.988], [2.109, 9.362, 9.137], [2.702, 5.34, 8.159], [10.33, 3.335, 9.798], [10.083, 3.88, 5.777], [0.203, 2.299, 12.195], [9.359, 0.531, 8.503], [7.016, 2.098, 5.654], [4.957, 0.007, 5.755], [5.346, 5.989, 5.205], [6.513, 0.741, 8.124], [1.21, 9.049, 7.787], [5.143, 7.518, 5.815], [9.977, 2.309, 6.122], [9.231, 8.208, 10.464], [8.029, 2.363, 15.565], [0.913, 4.599, 13.25], [9.336, 6.486, 5.838], [7.905, 10.429, 8.142], [3.782, 0.256, 10.358], [2.366, 6.455, 7.032], [0.948, 1.643, 5.788], [7.508, 7.941, 15.329], [6.132, 1.025, 9.657], [7.331, 5.355, 6.902], [10.206, 6.806, 12.485], [8.602, 1.874, 5.314], [3.979, 3.633, 9.776], [1.222, 7.476, 7.577], [6.362, 3.542, 5.253], [3.753, 7.246, 6.678], [2.174, 0.802, 6.468], [5.528, 6.321, 10.987], [5.979, 4.816, 6.183], [10.334, 9.829, 8.062], [5.356, 10.391, 7.352], [4.13, 4.898, 8.78], [1.809, 9.721, 6.439], [2.356, 6.747, 12.411], [4.296, 3.552, 11.385], [3.577, 0.885, 5.647], [9.458, 0.932, 10.081], [5.295, 4.825, 11.68], [7.565, 0.799, 15.688], [8.545, 7.534, 8.033], [7.649, 5.633, 22.147], [7.374, 2.04, 18.38], [2.397, 6.752, 22.444], [2.44, 5.924, 15.976], [9.544, 4.527, 20.324], [9.399, 1.5, 22.445], [0.314, 10.063, 19.02], [7.647, 8.159, 21.955], [7.66, 5.027, 18.573], [4.147, 4.168, 23.543], [4.139, 2.912, 21.96], [5.897, 8.125, 23.906], [2.397, 1.503, 22.445], [0.674, 8.811, 15.269], [5.899, 6.751, 22.438], [4.146, 9.417, 23.541], [2.4, 5.318, 23.973], [5.399, 3.376, 16.47], [9.4, 3.187, 18.12], [0.644, 8.158, 21.957], [7.525, 8.224, 19.756], [9.353, 1.027, 18.343], [2.256, 0.505, 18.578], [5.9, 5.316, 23.967], [0.645, 2.909, 21.962], [4.048, 7.188, 17.684], [6.097, 0.489, 18.648], [5.898, 1.501, 22.443], [9.398, 2.873, 23.915], [2.395, 8.125, 23.913], [5.897, 0.065, 23.97], [2.398, 0.067, 23.971], [4.147, 0.386, 22.151], [7.647, 2.909, 21.959], [5.982, 3.972, 20.224], [9.609, 5.76, 18.612], [7.84, 3.427, 19.891], [4.352, 2.99, 19.875], [4.089, 7.695, 19.62], [7.959, 7.569, 17.944], [0.917, 4.747, 18.491], [0.647, 9.414, 23.542], [7.648, 9.413, 23.54], [9.398, 0.064, 23.972], [3.75, 4.532, 18.816], [6.155, 0.556, 16.558], [8.82, 0.071, 16.532], [0.529, 3.185, 19.711], [2.853, 3.345, 16.432], [7.648, 0.384, 22.153], [4.027, 4.982, 16.94], [6.048, 7.752, 16.706], [9.397, 8.122, 23.909], [0.83, 8.264, 19.782], [7.928, 10.14, 19.294], [7.649, 4.167, 23.54], [5.718, 1.373, 20.381], [9.396, 5.316, 23.969], [2.348, 6.898, 20.306], [0.648, 4.165, 23.546], [2.35, 1.992, 20.219], [5.896, 2.876, 23.911], [5.906, 7.062, 20.323], [0.648, 0.382, 22.152], [0.65, 5.631, 22.153], [2.396, 2.876, 23.917], [9.4, 6.75, 22.44], [4.139, 8.161, 21.957], [9.439, 1.828, 20.291], [4.147, 5.635, 22.152], [0.812, 1.824, 18.095], [2.754, 9.269, 19.513], [6.696, 8.89, 13.518], [5.134, 7.413, 12.099], [7.445, 4.071, 16.657], [0.652, 10.366, 13.862], [2.766, 8.245, 15.867], [8.966, 9.086, 13.012], [4.899, 8.475, 15.258], [0.332, 7.424, 18.068], [4.189, 1.46, 18.33], [0.964, 4.345, 16.285], [3.222, 8.681, 12.013], [4.068, 1.64, 16.044], [5.688, 8.959, 18.636], [5.882, 5.826, 16.403], [1.627, 2.082, 14.246], [9.5, 5.579, 16.515], [9.452, 7.97, 16.255], [7.234, 0.272, 14.24], [9.398, 7.269, 20.223], [2.787, 9.618, 13.733], [2.744, 10.4, 16.746]]}, "structure_after_r2SCAN": {"cell_angstrom": [10.5, 10.5, 29.0], "elements": "O O O O Si O O Si Si Si O O Si O O O O Si Si O O O O O Si Si O Si O O O O O Si Si Si O Si Si Si Si O O O O O O Si O O O O O O O O O O Si Si Si O O Si O O Si O O O Si O O O Hf O O Hf O O O Hf O O Hf O Hf Hf O O O O Hf Hf Hf O O O Hf Hf O O O O O O O Hf Hf Hf Hf O O Hf Hf O O O O Hf O O Hf Hf O Hf O Hf O O O Hf O O O O O O Hf O O O O O Dy O Ce Dy Dy O O O O Dy Ce Dy O O O O Dy O O O O", "tags": "010010111110011101101110100110101000000001110010011010100001000001101110212112121222212221121112211222222211111112221111121121121212121222221211111111111111111111111", "positions_angstrom": [[6.782, 2.084, 7.266], [0.886, 9.299, 11.815], [2.41, 1.189, 8.064], [6.141, 0.869, 5.027], [0.99, 6.052, 12.125], [6.708, 7.78, 6.295], [5.54, 10.132, 11.942], [0.11, 2.05, 10.614], [10.335, 4.988, 9.545], [9.946, 8.525, 11.907], [2.909, 3.665, 12.07], [4.824, 8.987, 5.148], [7.979, 6.825, 6.713], [5.062, 2.238, 11.727], [4.606, 6.213, 9.599], [0.956, 5.629, 10.529], [10.348, 5.186, 7.948], [2.468, 0.429, 9.46], [8.384, 7.159, 9.653], [9.706, 1.882, 7.669], [1.517, 1.313, 10.375], [6.902, 7.002, 10.29], [8.937, 5.665, 9.954], [5.014, 4.557, 7.464], [5.222, 0.825, 10.957], [10.426, 5.354, 6.333], [1.465, 5.712, 5.881], [1.577, 3.288, 12.956], [2.121, 9.372, 9.121], [2.702, 5.34, 8.159], [10.371, 3.411, 9.836], [10.083, 3.88, 5.777], [0.321, 2.378, 12.207], [9.359, 0.531, 8.503], [7.016, 2.098, 5.654], [4.957, 0.007, 5.755], [5.346, 5.989, 5.205], [6.513, 0.741, 8.124], [1.21, 9.049, 7.787], [5.143, 7.518, 5.815], [9.977, 2.309, 6.122], [9.228, 8.302, 10.43], [7.677, 3.322, 15.187], [0.873, 4.751, 13.135], [9.336, 6.486, 5.838], [7.905, 10.429, 8.142], [3.791, 0.285, 10.334], [2.366, 6.455, 7.032], [0.948, 1.643, 5.788], [7.544, 8.728, 15.497], [6.133, 1.068, 9.643], [7.331, 5.355, 6.902], [10.217, 6.998, 12.463], [8.602, 1.874, 5.314], [4.042, 3.619, 9.741], [1.222, 7.476, 7.577], [6.362, 3.542, 5.253], [3.753, 7.246, 6.678], [2.174, 0.802, 6.468], [5.539, 6.378, 10.936], [5.979, 4.816, 6.183], [10.334, 9.829, 8.062], [5.356, 10.391, 7.352], [4.13, 4.898, 8.78], [1.809, 9.721, 6.439], [2.365, 6.843, 12.333], [4.356, 3.633, 11.345], [3.577, 0.885, 5.647], [9.498, 0.983, 10.075], [5.396, 4.868, 11.614], [7.452, 1.76, 15.558], [8.545, 7.534, 8.033], [7.556, 6.909, 22.184], [7.303, 3.277, 18.28], [2.304, 8.028, 22.48], [2.466, 7.035, 15.96], [9.274, 5.556, 20.2], [9.306, 2.776, 22.482], [0.254, 11.264, 18.911], [7.554, 9.435, 21.992], [7.601, 5.977, 18.43], [4.054, 5.444, 23.58], [4.046, 4.187, 21.997], [5.805, 9.4, 23.943], [2.304, 2.779, 22.482], [0.694, 9.737, 15.306], [5.806, 8.026, 22.475], [4.054, 10.693, 23.578], [2.307, 6.594, 24.01], [5.257, 4.338, 16.324], [9.368, 4.093, 17.205], [0.552, 9.434, 21.994], [7.421, 9.522, 19.826], [9.317, 2.244, 18.21], [2.203, 1.65, 18.564], [5.808, 6.592, 24.004], [0.553, 4.185, 21.999], [4.022, 8.36, 17.789], [6.028, 1.713, 18.55], [5.806, 2.777, 22.48], [9.306, 4.149, 23.952], [2.302, 9.401, 23.95], [5.805, 1.341, 24.007], [2.306, 1.343, 24.008], [4.054, 1.662, 22.188], [7.554, 4.184, 21.996], [5.712, 5.36, 20.225], [9.396, 6.971, 18.689], [7.438, 4.564, 19.927], [4.187, 4.159, 19.88], [4.014, 8.943, 19.68], [7.846, 8.656, 18.106], [0.66, 5.878, 18.634], [0.555, 10.69, 23.579], [7.556, 10.689, 23.577], [9.306, 1.339, 24.008], [3.487, 5.48, 18.644], [6.069, 1.576, 16.482], [8.702, 1.201, 16.521], [0.454, 4.334, 19.896], [2.645, 4.342, 16.154], [7.556, 1.66, 22.19], [3.927, 5.896, 16.783], [5.992, 8.702, 16.834], [9.304, 9.398, 23.946], [0.744, 9.498, 19.829], [7.848, 11.395, 19.247], [7.557, 5.443, 23.577], [5.814, 2.796, 20.338], [9.304, 6.592, 24.006], [2.257, 8.137, 20.342], [0.556, 5.441, 23.583], [2.297, 3.177, 20.344], [5.804, 4.152, 23.948], [5.828, 8.32, 20.381], [0.556, 1.658, 22.189], [0.557, 6.907, 22.19], [2.304, 4.151, 23.954], [9.307, 8.026, 22.477], [4.046, 9.437, 21.994], [9.349, 3.045, 20.182], [4.054, 6.911, 22.189], [0.842, 3.139, 18.261], [2.662, 10.518, 19.635], [6.836, 9.526, 13.656], [5.077, 7.444, 12.032], [7.433, 5.025, 16.479], [0.777, 10.752, 13.565], [2.782, 9.202, 15.969], [9.06, 9.399, 12.92], [4.967, 9.394, 15.29], [0.263, 8.598, 18.174], [4.109, 2.596, 18.36], [0.744, 5.301, 16.56], [3.291, 8.727, 12.062], [3.893, 2.644, 15.901], [5.609, 10.207, 18.735], [5.768, 6.811, 16.451], [1.961, 2.298, 14.129], [9.515, 6.814, 16.607], [9.457, 9.107, 16.409], [7.339, 0.941, 14.199], [9.298, 8.485, 20.3], [2.794, 9.851, 13.642], [2.7, 11.452, 16.807]]}, "notes_on_the_results": {"known_limit": "Where our DFT code holds a lanthanide's 4f shell in the core, it uses pslibrary's PAW files with an added f projector. That projector was set by agreement with VASP, so a repeat in VASP isn't wholly independent. "}, "run_times": ["melt and quench of 2 cells with the learned potential PET-MAD, 64 runs (165 atoms): 2,135 to 6,013 s each on 4 vCPUs (AMD EPYC, Intel Xeon).", "r²SCAN relaxation in our DFT code, 128 runs (165 atoms): 300 to 4,334 s each on 16 vCPUs (AMD EPYC, Intel Xeon).", "HSE06 single point in our DFT code, 4 runs (165 atoms): 596 to 1,143 s each on 16 vCPUs (AMD EPYC, Intel Xeon)."]}